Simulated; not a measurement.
{"material": "amorphous Hf₀.₆Ga₀.₄O₁.₈ on monolayer WS₂", "family": "amorphous insulators on monolayer channels", "design": {"channel": "WS2", "host": "Hf", "guest": "Ga", "share": 0.4, "nitrogen": 0}, "what": "one cell of amorphous Hf₀.₆Ga₀.₄O₁.₈", "formula": "Ga16Hf24O72", "method": "Quenched from the melt with the learned potential PET-MAD, which also gave the vibrations, and relaxed with its cell in r²SCAN (our DFT code). The gap with vibrations is from one snapshot, so its difference from the gap at rest is noisy. A gap is at Γ. It passes over one filled level for every 20 anions, and up to as many empty ones that are spread over fewer than ten atoms. The optical permittivity is from r²SCAN in VASP.", "check_against_measurements": {"summary": "This method failed its check, against 20 barriers for holes by photoemission on MoS₂ and WS₂ of one or more layers. A change of insulator was 1.31 eV off (root mean square), where 0.5 was allowed and predicting no change gives 1.28. The values were 1.0 eV off, and the worst, one each of TiO₂ and ZnO, 2.5 eV. Three changes of channel on silica were 0.95 eV off, against 0.57. Six conduction edges by internal photoemission were from 0.4 eV too low to 1.4 eV too high. These figures are from before hydrogen was tethered to the anions in the melt. The channel's gap, which the barrier for electrons subtracts, is unchecked, as are the density, the permittivity and the bonds.", "properties": {}}, "caveats": ["By our own rule, a cell is partly crystallised if its cations' strongest Bragg peak is over half a perfect crystal's. Glassy ones have 0.15 to 0.4 of it, and some lie between.", "The hybrid's gaps of these glasses can miss those of real films by about 2 eV either way. Silica's is 9.9 eV against a measured 8.9 (Afanas'ev and Stesmans, 2000)."], "quench_ps": 14.4, "partly_crystallised": false, "density_g_cm3": 7.67, "optical_permittivity_zz": 3.863, "gap_ev": {"r2scan": 3.97, "hse06": 5.065, "dielectric_dependent_pbe0": 5.899, "dielectric_dependent_pbe0_with_vibrations": 5.545}, "cations": {"Ga": {"anions_around": 4.562, "median_bond_angstrom": 1.885}, "Hf": {"anions_around": 6.375, "median_bond_angstrom": 2.107}}, "largest_force_left_ev_angstrom": 0.038, "structure_from_learned_potential": {"lattice_angstrom": [[11.252, 0.0, 0.0], [0.0, 11.252, 0.0], [0.0, 0.0, 11.252]], "sites_fractional": [["Hf", 0.8734, 0.6004, 0.3058], ["Ga", 0.1207, 0.0048, 0.5404], ["O", 0.93, 0.6929, 0.1578], ["Hf", 0.3034, 0.8762, 0.7179], ["O", 0.72, 0.3555, 0.7968], ["O", 0.646, 0.6449, 0.0371], ["Hf", 0.4507, 0.3926, 0.6073], ["Hf", 0.9346, 0.8496, 0.0624], ["Hf", 0.6475, 0.4472, 0.3934], ["O", 0.624, 0.5686, 0.8221], ["Hf", 0.0264, 0.5617, 0.0527], ["O", 0.7956, 0.5401, 0.4753], ["O", 0.571, 0.931, 0.9678], ["O", 0.6197, 0.4659, 0.5903], ["O", 0.4396, 0.1143, 0.3277], ["O", 0.5092, 0.1139, 0.1053], ["O", 0.3607, 0.4897, 0.1865], ["O", 0.4044, 0.5503, 0.6669], ["O", 0.9754, 0.0801, 0.5916], ["Hf", 0.5645, 0.7975, 0.0934], ["O", 0.5008, 0.2089, 0.5944], ["O", 0.2539, 0.275, 0.2604], ["O", 0.946, 0.9287, 0.2241], ["Hf", 0.6359, 0.236, 0.1129], ["O", 0.8365, 0.7536, 0.3976], ["Hf", 0.5453, 0.6475, 0.6857], ["O", 0.1637, 0.1369, 0.8967], ["O", 0.3803, 0.793, 0.0727], ["O", 0.8598, 0.5023, 0.9758], ["O", 0.8546, 0.5659, 0.709], ["O", 0.6168, 0.8903, 0.2256], ["Hf", 0.7857, 0.412, 0.6381], ["Hf", 0.8548, 0.1916, 0.4858], ["Ga", 0.1074, 0.3852, 0.7875], ["O", 0.298, 0.0441, 0.0957], ["O", 0.0183, 0.6134, 0.4371], ["Hf", 0.316, 0.6798, 0.205], ["Hf", 0.312, 0.4236, 0.3516], ["O", 0.8533, 0.0176, 0.0437], ["Ga", 0.9083, 0.9387, 0.6697], ["Ga", 0.2371, 0.8063, 0.9791], ["Hf", 0.7712, 0.6562, 0.895], ["O", 0.0551, 0.8847, 0.4515], ["O", 0.7537, 0.2147, 0.6361], ["O", 0.1328, 0.2497, 0.6825], ["O", 0.3105, 0.3393, 0.5182], ["Ga", 0.363, 0.1682, 0.1832], ["O", 0.6228, 0.7279, 0.5447], ["O", 0.1009, 0.9042, 0.0185], ["Hf", 0.7357, 0.9897, 0.9065], ["Ga", 0.43, 0.0202, 0.9758], ["O", 0.1406, 0.4192, 0.0866], ["O", 0.5736, 0.3598, 0.2319], ["O", 0.824, 0.2561, 0.0998], ["Ga", 0.3115, 0.2212, 0.8863], ["Ga", 0.2963, 0.4246, 0.0256], ["O", 0.2034, 0.7441, 0.8263], ["Ga", 0.1767, 0.2526, 0.5274], ["Hf", 0.1637, 0.7327, 0.4401], ["O", 0.4083, 0.9725, 0.6025], ["Ga", 0.5466, 0.4427, 0.8855], ["O", 0.3211, 0.9243, 0.8904], ["O", 0.1239, 0.3725, 0.411], ["O", 0.3565, 0.2726, 0.0428], ["O", 0.9091, 0.0156, 0.8118], ["O", 0.2305, 0.7649, 0.5932], ["O", 0.0757, 0.5209, 0.8822], ["O", 0.6898, 0.1665, 0.9255], ["O", 0.0535, 0.1578, 0.1376], ["O", 0.841, 0.0435, 0.3873], ["Hf", 0.6082, 0.196, 0.7485], ["Ga", 0.5847, 0.0278, 0.3011], ["O", 0.7009, 0.1289, 0.2401], ["O", 0.1802, 0.6681, 0.0781], ["O", 0.2531, 0.8047, 0.3096], ["O", 0.7107, 0.544, 0.2548], ["O", 0.4765, 0.8021, 0.7232], ["Hf", 0.5958, 0.9049, 0.6095], ["O", 0.6474, 0.016, 0.7432], ["Ga", 0.1461, 0.0618, 0.0411], ["Ga", 0.0496, 0.1268, 0.7721], ["O", 0.1027, 0.5098, 0.6607], ["Ga", 0.9047, 0.8966, 0.3808], ["O", 0.9605, 0.7095, 0.9206], ["Ga", 0.4283, 0.0945, 0.4939], ["O", 0.7844, 0.8969, 0.5741], ["O", 0.729, 0.3043, 0.4301], ["O", 0.4355, 0.5115, 0.9844], ["O", 0.9352, 0.35, 0.5561], ["Hf", 0.0614, 0.6602, 0.7684], ["O", 0.4715, 0.4549, 0.4244], ["O", 0.9496, 0.2309, 0.3278], ["Hf", 0.5514, 0.5165, 0.1355], ["O", 0.2271, 0.1078, 0.475], ["O", 0.9748, 0.4729, 0.2204], ["O", 0.4973, 0.6683, 0.217], ["O", 0.4406, 0.1296, 0.849], ["Hf", 0.0759, 0.3157, 0.2289], ["O", 0.9719, 0.2848, 0.8403], ["O", 0.6398, 0.3921, 0.0126], ["Ga", 0.0386, 0.4718, 0.5152], ["O", 0.7224, 0.7541, 0.7478], ["O", 0.491, 0.3396, 0.7773], ["Hf", 0.88, 0.1047, 0.2072], ["O", 0.7711, 0.8209, 0.9799], ["O", 0.9631, 0.7787, 0.6635], ["O", 0.5836, 0.005, 0.4648], ["Hf", 0.8066, 0.7069, 0.582], ["O", 0.247, 0.5857, 0.3632], ["O", 0.2568, 0.3725, 0.8591], ["Hf", 0.8285, 0.3318, 0.9375], ["O", 0.1538, 0.9863, 0.6993]]}, "structure_after_r2scan": {"lattice_angstrom": [[11.091, -0.063, 0.032], [-0.063, 11.405, -0.157], [0.032, -0.157, 11.215]], "sites_fractional": [["Hf", 0.8734, 0.6011, 0.3038], ["Ga", 0.1238, 0.0104, 0.5367], ["O", 0.9284, 0.6915, 0.157], ["Hf", 0.3005, 0.8747, 0.7178], ["O", 0.7184, 0.357, 0.7977], ["O", 0.6517, 0.6429, 0.0385], ["Hf", 0.4481, 0.3929, 0.6125], ["Hf", 0.9326, 0.8465, 0.0628], ["Hf", 0.6468, 0.4473, 0.3962], ["O", 0.6224, 0.5683, 0.8235], ["Hf", 0.0279, 0.5605, 0.052], ["O", 0.7975, 0.5392, 0.4752], ["O", 0.5709, 0.9311, 0.9669], ["O", 0.6184, 0.4698, 0.5939], ["O", 0.4384, 0.1143, 0.327], ["O", 0.5107, 0.116, 0.1044], ["O", 0.3643, 0.4933, 0.1894], ["O", 0.4039, 0.547, 0.6792], ["O", 0.9764, 0.084, 0.5903], ["Hf", 0.57, 0.7979, 0.0895], ["O", 0.4928, 0.2082, 0.5952], ["O", 0.2538, 0.2787, 0.2598], ["O", 0.9422, 0.9273, 0.2253], ["Hf", 0.6373, 0.2389, 0.1157], ["O", 0.8371, 0.7529, 0.3964], ["Hf", 0.5458, 0.6484, 0.6879], ["O", 0.162, 0.1347, 0.8939], ["O", 0.3827, 0.793, 0.0725], ["O", 0.8612, 0.4994, 0.9738], ["O", 0.8591, 0.5644, 0.7092], ["O", 0.623, 0.8963, 0.22], ["Hf", 0.7833, 0.4101, 0.6385], ["Hf", 0.8533, 0.1911, 0.4871], ["Ga", 0.1106, 0.3861, 0.7848], ["O", 0.2962, 0.0475, 0.0942], ["O", 0.0154, 0.6145, 0.4415], ["Hf", 0.3183, 0.6816, 0.2067], ["Hf", 0.3103, 0.4295, 0.3527], ["O", 0.8537, 0.0146, 0.0429], ["Ga", 0.9206, 0.9356, 0.667], ["Ga", 0.239, 0.8056, 0.981], ["Hf", 0.7741, 0.6526, 0.8932], ["O", 0.054, 0.8862, 0.453], ["O", 0.7515, 0.2133, 0.6372], ["O", 0.1359, 0.2492, 0.6809], ["O", 0.305, 0.3495, 0.5197], ["Ga", 0.3626, 0.1711, 0.1836], ["O", 0.6234, 0.7256, 0.5437], ["O", 0.1, 0.9026, 0.0184], ["Hf", 0.7363, 0.9902, 0.9033], ["Ga", 0.4306, 0.0207, 0.9756], ["O", 0.1412, 0.4197, 0.0865], ["O", 0.5733, 0.3617, 0.2349], ["O", 0.8271, 0.2563, 0.0998], ["Ga", 0.3119, 0.2199, 0.8868], ["Ga", 0.2989, 0.4234, 0.0256], ["O", 0.2046, 0.743, 0.8279], ["Ga", 0.1736, 0.2575, 0.5235], ["Hf", 0.1615, 0.7341, 0.4422], ["O", 0.4019, 0.9683, 0.5972], ["Ga", 0.5491, 0.4419, 0.886], ["O", 0.32, 0.9237, 0.8909], ["O", 0.1202, 0.3751, 0.4075], ["O", 0.3584, 0.2736, 0.0433], ["O", 0.9092, 0.0175, 0.8084], ["O", 0.2274, 0.7549, 0.5976], ["O", 0.0813, 0.5215, 0.8808], ["O", 0.6931, 0.1661, 0.923], ["O", 0.0531, 0.156, 0.1369], ["O", 0.8374, 0.0435, 0.3876], ["Hf", 0.6044, 0.1923, 0.7489], ["Ga", 0.5847, 0.0305, 0.2997], ["O", 0.7007, 0.1349, 0.2428], ["O", 0.1802, 0.6701, 0.0804], ["O", 0.2596, 0.8053, 0.3167], ["O", 0.7084, 0.5445, 0.2575], ["O", 0.4749, 0.8034, 0.7182], ["Hf", 0.5943, 0.9024, 0.6035], ["O", 0.6445, 0.0137, 0.74], ["Ga", 0.1439, 0.0599, 0.0363], ["Ga", 0.0456, 0.133, 0.7703], ["O", 0.1066, 0.5062, 0.6587], ["Ga", 0.8993, 0.8977, 0.3835], ["O", 0.962, 0.7059, 0.921], ["Ga", 0.4233, 0.0921, 0.4935], ["O", 0.7896, 0.8933, 0.5744], ["O", 0.7286, 0.3096, 0.4406], ["O", 0.4371, 0.5121, 0.986], ["O", 0.9371, 0.3487, 0.5591], ["Hf", 0.0642, 0.6561, 0.7656], ["O", 0.4695, 0.4595, 0.4296], ["O", 0.9468, 0.2307, 0.3279], ["Hf", 0.5549, 0.5189, 0.1385], ["O", 0.2301, 0.1137, 0.4737], ["O", 0.9729, 0.4732, 0.2196], ["O", 0.5012, 0.6747, 0.215], ["O", 0.4406, 0.1267, 0.8486], ["Hf", 0.0723, 0.316, 0.2264], ["O", 0.9727, 0.2852, 0.8391], ["O", 0.6397, 0.3905, 0.0147], ["Ga", 0.0349, 0.4736, 0.514], ["O", 0.7222, 0.7464, 0.7461], ["O", 0.4895, 0.3359, 0.78], ["Hf", 0.8795, 0.1014, 0.2069], ["O", 0.7689, 0.8201, 0.9753], ["O", 0.9663, 0.7758, 0.6658], ["O", 0.5821, 0.0041, 0.4628], ["Hf", 0.8097, 0.7043, 0.5811], ["O", 0.2429, 0.5886, 0.3617], ["O", 0.2581, 0.3682, 0.8602], ["Hf", 0.8276, 0.3302, 0.9378], ["O", 0.1494, 0.9807, 0.6941]]}, "run_times": ["r²SCAN and HSE06 on the channel in our DFT code, 2 runs (3 to 12 atoms): 22 to 28 s each on 16 vCPUs (AMD EPYC, Intel Xeon).", "melt, quench and vibrations of the glass with PET-MAD, 6 runs (112 atoms): 1,640 to 2,486 s each on 4 vCPUs (AMD EPYC).", "r²SCAN relaxation of the glass in our DFT code, 6 runs (112 atoms): 163 to 326 s each on 16 vCPUs (AMD EPYC, Intel Xeon).", "levels of the glass in our DFT code, once with HSE06 and twice with dielectric-dependent PBE0, 6 runs (112 atoms): 487 to 642 s each on 16 vCPUs (AMD EPYC).", "melt and quench of the film with PET-MAD, 16 runs (124 atoms): 1,944 to 6,190 s each on 4 vCPUs (AMD EPYC).", "relaxation of the sheet on the film with PET-MAD and D3, 16 runs (160 atoms): 396 to 737 s each on 4 vCPUs (AMD EPYC, Intel Xeon).", "r²SCAN+rVV10 relaxation of the stack in our DFT code, 16 runs (160 atoms): 82 to 145 s each on 16 vCPUs (AMD EPYC, Intel Xeon)."]}